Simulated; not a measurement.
{"formula": "Cu2HfTe3", "space_group": "C2/m", "property": "point defect", "of": {"defect": "Al on Hf's site"}, "method": {"name": "HSE06 supercell at one k-point, with the atoms held where r²SCAN left them after a search in PBEsol, and corrected for its size", "program": "VASP 6.6.1, with our DFT code for the band gap and the permittivities, and pydefect 0.10.1 for the correction", "known_error": "Only two deep acceptors' levels were checked, which were 0.06 and 0.13 eV deeper than measured."}, "notes": ["Charges from +1 to −1 were calculated, in a supercell of 48 atoms whose images lie 11.0 Å apart. There, at one mean-value k-point, away from Γ, VASP relaxed eight defect structures with PBEsol, and then, with r²SCAN, the best at each charge that the defect held. A relaxation stops, often at its first step in the second functional, once it is predicted to gain under 4 meV more in the first or 8 meV in the second, and that gain is counted. One that runs out of steps may have up to 50 meV left. The size correction (after Kumagai and Oba) uses a static permittivity of 11 to 22 by axis, from our DFT code's perturbation theory with r²SCAN. That functional gives this crystal a direct gap of only 0.42 eV, so the permittivity is a rough one, from a coarse k-mesh that avoids the points of high symmetry.", "Only the nearest neighbours are listed, so longer bonds may be left out.", "A shallow level's depth isn't the hybrid's own, since the model takes its mass and permittivity from the study in r²SCAN.", "The remaining notes are on the crystal's structure and ground state.", "The ground state's two gaps alone don't show whether spin–orbit coupling has inverted the bands.", "r²SCAN puts Cu's and Ag's filled d levels too high, so such a compound's gap is typically 0.6 to 1.1 eV too narrow, and can close."], "caution": "Some of these results are doubtful; see the notes after them.", "structure": {"cell": {"a": 20.421, "b": 4.079, "c": 7.314, "beta": 98.89}, "sites": [["Cu", "4i", 0.0487, 0, 0.1492], ["Cu", "4i", 0.2859, 0, 0.5752], ["Hf", "4i", 0.3535, 0, 0.9469], ["Te", "4i", 0.0807, 0, 0.8226], ["Te", "4i", 0.2496, 0, 0.2176], ["Te", "4i", 0.4152, 0, 0.6389]], "relaxed_in": "r²SCAN", "starting_structure": "a measured one from the Crystallography Open Database"}, "values": {"host_band_gap_eV": 0.55, "stable_charges": [0, -1], "transition_levels": [{"charges": "0/-1", "above_valence_band_eV": 0.02, "below_conduction_band_eV": 0.53, "kind": "shallow acceptor"}]}, "ground_state": {"method": "r²SCAN", "program": "our DFT code", "energy_above_hull_meV_per_atom": 0, "magnetic_order": "none"}, "notes_on_the_results": {"notes": ["VASP then ran HSE06 on two of the defect's structures and on the perfect cell, with the atoms held. Those are the states that were stable in r²SCAN or might become so, and the hybrid hasn't tested any other charge. The valence-band top is the perfect cell's highest level, moved by r²SCAN's step from its k-point to the true top, and the gap of 0.5 eV is HSE06's by our DFT code. These values leave out spin–orbit coupling, which narrows the ground state's gap by 0.10 eV.", "As the Fermi level rises through the gap, the defect's charge goes from 0 to −1. (0/−1) is shallow: no deeper state of its hole was found, and a hydrogen-like model with a calculated band mass of 0.32 free-electron masses binds it by roughly 0.019 eV. No positive state was found to be stable in the gap.", "Counting from the valence-band top, the study from r²SCAN's energies, in the same gap, has (0/−1) shallow, about 0.019 eV from the valence-band top by a hydrogen-like model.", "At a charge of −1, it has 5 Te at 2.63 to 3.22 Å and 3 Cu at 2.69 to 3.08 Å, where Hf had 6 Te at 2.74 to 3.12 Å and 3 Cu at 2.85 to 3.01 Å (of which 1 Te is now 3.28 Å away).", "In HSE06 some of the charge is in a band at a charge of 0, so that state is left out.", "These further numbers aren't settled. A state at a charge of 0 isn't counted, since some of the charge is in a band. If it is counted, then by HSE06's own states, at 0 and −1, (0/−1) lies 0.09 eV inside the valence band. The energy of so spread a hole depends on the cell. At its one k-point, the perfect crystal's highest filled level lies 0.37 eV below the valence-band top, and the hole gains up to 0.11 eV by exchange with itself."]}, "run_times": {"this_property": ["Our DFT code, r²SCAN single point (12 atoms, 36 k-points): 8 s on 4 vCPUs (AMD EPYC 9R45).", "Our DFT code, HSE06 single point with band energies, 3 runs (12 atoms, 64 k-points): from 3.5 min (bands at 3 k-points) to 6.2 min (bands at 10 k-points) on 16 vCPUs (AMD EPYC), summing to 15 min.", "Our DFT code, HSE06 single point (12 atoms, 64 k-points): 3.0 min on 16 vCPUs (AMD EPYC).", "Our DFT code, r²SCAN single point with band energies (12 atoms, 80 k-points, bands at 4 k-points): 13 s on 4 vCPUs (Intel Xeon 6975P-C).", "Our DFT code, r²SCAN DFPT permittivity and Born charges with their ground state (12 atoms, 36 k-points): 3.2 min on 16 vCPUs (AMD EPYC).", "Our DFT code, r²SCAN DFPT Γ-point phonons with their ground state (12 atoms, 36 k-points): 29 min on 16 vCPUs (Intel Xeon).", "pydefect, finite-size charge corrections, 8 runs: 2 to 3 s each on 4 vCPUs (AMD EPYC), summing to 22 s.", "Its runs, timed or not, include those on the perfect crystal, and the semilocal search for the defect's structures."]}}